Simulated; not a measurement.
{"material": "amorphous Zr₉₄Al₆ oxide", "nominal_atomic_percent": {"Al": 2.02, "O": 66.33, "Zr": 31.65}, "how_its_cells_were_made": "The learned potential PET-MAD-S 1.6 cooled 6 melts of about 101 atoms (starting temperature 3600 to 3900 K) at 79 to 250 K/ps, with its pressure corrected to DFT's, to 45% of their starting temperature, and then to 300 K in a few ps. VASP, in r²SCAN+rVV10 without spin, then relaxed each glass's atoms and volume at 0 K. Springs kept the hot anions from pairing. So fast a quench leaves more disorder than a real glass has, and the composition may really crystallise or unmix.", "cell": "Number 4 of 6. One cell's values scatter about the glass's.", "atoms_in_the_cell": {"Al": 2, "O": 67, "Zr": 32}, "structure": {"method": "A learned potential's quench, last relaxed in r²SCAN+rVV10 by our DFT code.", "cubic_cell_side_angstrom": 10.747, "positions_angstrom": {"Al": [[2.1, 8.11, 7.13], [9.53, 4.74, 4.56]], "O": [[6.85, 9.95, 7.15], [1.96, 10.23, 2.43], [4.74, 8.63, 8.34], [4.29, 10.32, 4.87], [8.32, 7.65, 6.08], [2.74, 6.57, 7.67], [9.21, 3.13, 0.14], [0.59, 1.88, 8.11], [0.15, 1.49, 5.29], [6.8, 0.86, 1.92], [3.3, 8.16, 5.82], [1.28, 2.59, 0.6], [8.08, 8.44, 9.31], [4.34, 8.6, 2.67], [2.39, 6.6, 4.22], [9.67, 6.18, 8.37], [9.36, 1.44, 2.36], [9.96, 6.37, 4.04], [8.88, 3.9, 3.09], [5.13, 5.67, 4.24], [8.44, 5.81, 0.34], [2.2, 4.58, 6.19], [7.89, 4.89, 5.45], [5.78, 2.37, 6.44], [0.56, 4.27, 3.58], [8.34, 2.21, 5.15], [9.16, 10.07, 4.3], [0.53, 5.04, 1.09], [3.36, 3.36, 4.04], [6.54, 3.42, 1.33], [5.84, 3.13, 3.83], [2.05, 9.7, 7.84], [4.56, 0.59, 8.43], [8.35, 3.77, 8.52], [4.69, 4.69, 7.37], [7.63, 6.9, 3.05], [0.5, 7.47, 6.82], [4.34, 0.95, 2.83], [2.98, 1.89, 6.24], [6.6, 0.62, 4.46], [0.18, 8.06, 9.82], [9.62, 0.39, 10.11], [6.95, 0.37, 10.26], [9.91, 10.05, 7.01], [6.41, 5.86, 9.56], [1.69, 0.05, 10.62], [1.21, 1.87, 3.01], [3.89, 2.96, 1.11], [10.17, 9.86, 1.83], [0.52, 8.47, 3.73], [6.31, 8.69, 4.61], [10.25, 7.36, 1.51], [3.66, 5.87, 10.18], [5.87, 2.91, 9.49], [7.64, 9.1, 1.84], [0.96, 5.0, 9.34], [5.46, 6.99, 6.48], [4.18, 0.31, 0.35], [3.02, 3.12, 9.27], [3.04, 5.34, 1.87], [2.89, 8.47, 10.46], [10.45, 4.24, 6.04], [2.05, 7.7, 1.87], [5.63, 8.3, 0.07], [8.44, 1.5, 7.52], [1.59, 10.19, 5.09], [5.57, 6.04, 1.56]], "Zr": [[5.58, 1.76, 0.39], [3.69, 5.9, 5.66], [9.37, 8.08, 7.66], [10.29, 6.23, 10.37], [3.88, 7.24, 1.04], [8.21, 0.22, 5.92], [0.97, 9.0, 0.68], [3.25, 10.15, 9.47], [1.5, 3.1, 4.99], [7.57, 3.27, 6.7], [4.27, 2.58, 7.92], [9.66, 2.06, 9.09], [0.91, 6.23, 2.85], [0.27, 0.09, 3.64], [6.47, 9.52, 9.2], [7.37, 4.22, 10.24], [5.72, 10.07, 3.1], [7.09, 7.19, 1.0], [6.9, 6.64, 4.93], [9.3, 8.23, 3.22], [2.39, 4.28, 0.02], [4.76, 4.35, 2.55], [10.52, 3.15, 1.88], [0.89, 0.38, 6.83], [5.18, 9.11, 6.24], [4.76, 6.33, 8.55], [2.59, 8.76, 3.89], [8.56, 0.08, 0.99], [7.57, 2.35, 3.24], [4.55, 1.75, 4.76], [0.71, 5.47, 7.39], [2.59, 1.2, 1.47]]}}, "density": {"method": "The volume that VASP's r²SCAN+rVV10 gave after the learned potential's quench.", "known_error": "It was 4% from the measured density (root mean square) in 45 oxide glasses and dense films.", "g_per_cm3": 5.41}, "thermal_conductivity": {"method": "Calculated by the harmonic theory of Allen and Feldman, in r²SCAN+rVV10 without spin, by our plane-wave PAW DFT code. That relaxed the cell's atoms again at its volume, to 0.003 eV/Å, and found its force constants by perturbation theory, at 500 eV and Γ. They were interpolated to 4×4×4 wavevectors, with the long-ranged forces of the Born charges. A mode's diffusivity sums its couplings to the others by the heat flux, and we gave that sum's delta function a Gaussian's standard deviation of 1.2 meV, which is four spacings of the lower half of the modes. The modes have Bose–Einstein statistics, and the structure is frozen at every temperature. Anharmonicity, the long free paths of sound waves, any electrons' heat and a film's interfaces are left out.", "known_error": "It usually reads low, and it failed its check on films. For about 55 bulk oxide glasses at room temperature, it gave a median 0.8 of the measured value, and 0.65 to 1.1 for eight in ten. About a quarter of those were measured as diffusivities, which we multiplied by our own heat capacities. For 19 oxide and nitride films the median was 0.8 too, but that range was 0.5 to 1.6, and it predicted the changes between one laboratory's films no better than assuming none. In–Zn and In–Ga–Zn oxides read 0.45 to 0.75, and no oxide of Hf or Zr could be checked. Other temperatures are nearly unchecked, and the cold values can be much lower still, as Si₃N₄'s was at 100 K.", "at_300_k_w_per_m_k": 1.04, "along_x_y_and_z_at_300_k_w_per_m_k": [1.05, 1.09, 0.988], "by_temperature_w_per_m_k": {"100 K": 0.484, "150 K": 0.701, "200 K": 0.857, "250 K": 0.967, "300 K": 1.04, "400 K": 1.14, "500 K": 1.19, "600 K": 1.22}}, "dielectric_response": {"method": "Perturbation theory in r²SCAN+rVV10 by our DFT code, on a shifted 2×2×2 mesh, with the ions' part from the harmonic modes at Γ. One soft mode can dominate that part in a cell.", "known_error": "These weren't themselves checked against measurements. In 356 oxide cells both constants were a median 2% above those of a method in VASP, whose static constant erred by about 25% against measured oxides. That one was 1.6 to 1.8 times too high for five of nine films with much La or Zr, and only 0.4 to 0.6 of the four highest measured constants, those of Nb₂O₅, SrTa₂O₆, LaLuO₃ and a bismuth borate.", "electronic_dielectric_constant": 4.66, "static_dielectric_constant": 23.8, "mean_born_charges_e": {"Al": 3.07, "O": -2.56, "Zr": 5.17}}, "notes_on_the_results": {"remarks": ["1 of the 6 melts showed Bragg peaks at first, and ended amorphous only when cooled again, faster."]}, "run_times": ["r²SCAN+rVV10 relaxation, perturbation theory with a field and Allen–Feldman sums in our DFT code (101 atoms): 607 s on 16 vCPUs (AMD EPYC)."]}